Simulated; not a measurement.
{"material": "amorphous Nb₀.₆Ga₀.₄O₂.₁ on GaN", "family": "amorphous insulators on GaN and silicon carbide", "design": {"channel": "GaN", "host": "Nb", "guest": "Ga", "share": 0.4, "nitrogen": 0}, "what": "one cell of amorphous Nb₀.₆Ga₀.₄O₂.₁", "formula": "Ga14Nb20O71", "method": "Quenched from the melt with the learned potential PET-MAD, which also gave the vibrations, and relaxed with its cell in r²SCAN (our DFT code). The gap with vibrations is from one snapshot, so its difference from the gap at rest is noisy. A gap is at Γ. It passes over one filled level for every 20 anions, and up to as many empty ones that are spread over fewer than ten atoms. The number of empty levels that are passed over is 0 in r²SCAN, 0 in HSE06, and in dielectric-dependent PBE0 0 at rest and 3 in the snapshot. So those four gaps may not all end on the same level. With no empty level passed over in each, and the same filled ones, the gaps would be 3.67, 4.73, 5.58 and 5.09 eV. Our DFT code is version 0.2.0, and VASP is version 6.6.1, in our patched build r10. PET-MAD gives forces in two ways, as the gradient of its energy and by a quicker direct prediction, which needn't agree with it. This cell was quenched with the gradient, and the glasses in the method's own check against measurements with the direct forces. The optical permittivity is from r²SCAN in VASP.", "check_against_measurements": {"summary": "Barriers for holes were compared with 18 photoemission values from three groups, mostly of simple oxides on GaN. A change of insulator within one group's values was 0.63 eV off, against 1.03 eV for predicting no change, but among the metal oxides alone it was hardly better than predicting no change. Barriers for electrons failed the same check (1.6 eV off, no better than no change), and oxynitrides, the interface's own dipole and the other properties are unchecked.", "properties": {"barrier for holes": {"bar": "missed, with an error in a change of 0.63 eV, where 0.5 was allowed and predicting no change gives 1.03", "least_change_taken_as_resolved": "0.65 eV"}}, "failed": {"barrier for electrons": "an error in a change of 1.63 eV, against a bar of 0.50 and 1.60 for predicting no change"}}, "known_limit": "Against 12 measured cases on GaN and SiC, ten of this method's conduction edges were within about 0.8 eV, as often high as low. MgO's was about 3 eV too low, and that of an oxide of Al and Ti 1.5 eV too high. So a change in the barrier for electrons between insulators was no better than predicting none.", "caveats": ["By our own rule, a cell is partly crystallised if its cations' strongest Bragg peak is over half a perfect crystal's. Glassy ones have 0.15 to 0.4 of it, and some lie between.", "The hybrid's gaps of these glasses can miss those of real films by about 2 eV either way. Silica's is 9.9 eV against a measured 8.9 (Afanas'ev and Stesmans, 2000), and MgO's barriers on GaN are 2.3 eV for holes and 0.1 for electrons, against a measured 1.2 and 2.8 (Supardan and colleagues, 2019)."], "quench_ps": 14.4, "partly_crystallised": false, "density_g_cm3": 4.351, "optical_permittivity_zz": 3.869, "gap_ev": {"r2scan": 3.672, "hse06": 4.733, "dielectric_dependent_pbe0": 5.58, "dielectric_dependent_pbe0_with_vibrations": 5.423}, "cations": {"Ga": {"anions_around": 4.429, "median_bond_angstrom": 1.866}, "Nb": {"anions_around": 5.3, "median_bond_angstrom": 1.923}}, "largest_force_left_ev_angstrom": 0.056, "structure_from_learned_potential": {"lattice_angstrom": [[11.582, 0.0, 0.0], [0.0, 11.582, 0.0], [0.0, 0.0, 11.582]], "sites_fractional": [["O", 0.6603, 0.3634, 0.0152], ["O", 0.1337, 0.673, 0.6846], ["O", 0.4696, 0.9559, 0.82], ["O", 0.1483, 0.0669, 0.6478], ["O", 0.6863, 0.4103, 0.4583], ["O", 0.0999, 0.6827, 0.9288], ["Ga", 0.7931, 0.5037, 0.8069], ["Nb", 0.0107, 0.5514, 0.6328], ["Nb", 0.4659, 0.1972, 0.1784], ["Ga", 0.216, 0.9305, 0.1648], ["Ga", 0.8022, 0.9363, 0.6514], ["Ga", 0.3766, 0.0001, 0.9355], ["Nb", 0.7165, 0.2929, 0.1604], ["O", 0.0148, 0.6366, 0.4978], ["O", 0.8172, 0.2458, 0.3065], ["O", 0.2351, 0.232, 0.4745], ["Nb", 0.8837, 0.0819, 0.3998], ["O", 0.6758, 0.9344, 0.2002], ["O", 0.4617, 0.0613, 0.0564], ["Nb", 0.9418, 0.2753, 0.939], ["O", 0.4316, 0.2855, 0.0489], ["O", 0.6877, 0.0698, 0.4356], ["O", 0.5191, 0.8349, 0.0701], ["Ga", 0.4557, 0.212, 0.6869], ["O", 0.5627, 0.6111, 0.5221], ["O", 0.2646, 0.4875, 0.9208], ["O", 0.286, 0.8906, 0.5874], ["O", 0.8779, 0.1282, 0.9852], ["O", 0.8615, 0.8674, 0.0612], ["O", 0.03, 0.1441, 0.3936], ["Nb", 0.8691, 0.9698, 0.9449], ["Nb", 0.2767, 0.0456, 0.5413], ["O", 0.7766, 0.6243, 0.4464], ["Nb", 0.6031, 0.9599, 0.3488], ["O", 0.2682, 0.1037, 0.8721], ["O", 0.0464, 0.9648, 0.9264], ["O", 0.1043, 0.31, 0.2445], ["O", 0.7385, 0.8316, 0.3689], ["Ga", 0.5334, 0.316, 0.933], ["O", 0.3307, 0.2232, 0.2584], ["O", 0.3038, 0.4615, 0.4126], ["O", 0.3736, 0.6783, 0.7893], ["O", 0.2447, 0.0295, 0.3898], ["Nb", 0.582, 0.4604, 0.5831], ["O", 0.1483, 0.4438, 0.6064], ["O", 0.4386, 0.6452, 0.28], ["O", 0.5348, 0.8442, 0.4375], ["Ga", 0.6005, 0.9817, 0.0701], ["O", 0.9265, 0.4626, 0.3221], ["O", 0.3147, 0.2783, 0.6898], ["Ga", 0.6829, 0.1633, 0.5678], ["O", 0.0476, 0.5469, 0.1129], ["O", 0.6908, 0.9901, 0.9363], ["Nb", 0.4149, 0.7445, 0.1445], ["O", 0.7186, 0.8064, 0.6185], ["O", 0.3181, 0.6691, 0.0405], ["O", 0.7242, 0.6999, 0.1551], ["O", 0.8845, 0.9808, 0.2822], ["O", 0.5777, 0.2745, 0.6008], ["O", 0.3291, 0.8459, 0.2347], ["Ga", 0.9156, 0.6173, 0.3768], ["O", 0.0372, 0.1835, 0.8329], ["O", 0.7172, 0.4654, 0.1998], ["O", 0.9245, 0.4275, 0.5526], ["O", 0.066, 0.3618, 0.9983], ["O", 0.493, 0.052, 0.2832], ["Nb", 0.8345, 0.3621, 0.4347], ["Nb", 0.2638, 0.7573, 0.685], ["Nb", 0.6848, 0.5691, 0.0811], ["Nb", 0.1349, 0.0563, 0.8086], ["O", 0.8808, 0.3279, 0.0994], ["O", 0.5365, 0.1948, 0.8254], ["Ga", 0.5985, 0.0406, 0.815], ["Nb", 0.3123, 0.6172, 0.385], ["O", 0.3113, 0.6798, 0.5325], ["Ga", 0.1444, 0.832, 0.9526], ["O", 0.5708, 0.2982, 0.2507], ["Ga", 0.0727, 0.6877, 0.1881], ["O", 0.2769, 0.9063, 0.0137], ["O", 0.8776, 0.5944, 0.709], ["O", 0.8261, 0.2211, 0.526], ["Ga", 0.9972, 0.4076, 0.1818], ["O", 0.4255, 0.0926, 0.5837], ["O", 0.6636, 0.4822, 0.7158], ["Nb", 0.1741, 0.1804, 0.3049], ["O", 0.0435, 0.4863, 0.8052], ["O", 0.9367, 0.7233, 0.2634], ["O", 0.4255, 0.443, 0.6005], ["O", 0.6551, 0.152, 0.1162], ["O", 0.1825, 0.6501, 0.2997], ["O", 0.8686, 0.9205, 0.7914], ["Nb", 0.4013, 0.5759, 0.9147], ["O", 0.4815, 0.4497, 0.862], ["O", 0.5237, 0.5984, 0.0363], ["O", 0.889, 0.9889, 0.5323], ["Nb", 0.1077, 0.5235, 0.9411], ["Nb", 0.6692, 0.7366, 0.4858], ["Ga", 0.8152, 0.8325, 0.2179], ["O", 0.201, 0.8728, 0.795], ["O", 0.1059, 0.8227, 0.1178], ["O", 0.1585, 0.0731, 0.1853], ["O", 0.846, 0.3548, 0.8431], ["O", 0.6908, 0.0536, 0.6842], ["O", 0.7764, 0.5701, 0.9482], ["Nb", 0.2739, 0.3664, 0.5591]]}, "structure_after_r2scan": {"lattice_angstrom": [[11.867, 0.146, -0.027], [0.146, 11.289, -0.141], [-0.027, -0.141, 11.314]], "sites_fractional": [["O", 0.6591, 0.3657, 0.0137], ["O", 0.1357, 0.6734, 0.6853], ["O", 0.473, 0.9448, 0.8208], ["O", 0.1555, 0.0699, 0.646], ["O", 0.6654, 0.4023, 0.4629], ["O", 0.1087, 0.6896, 0.935], ["Ga", 0.7915, 0.5086, 0.8043], ["Nb", 0.007, 0.5561, 0.6342], ["Nb", 0.4642, 0.201, 0.1819], ["Ga", 0.2252, 0.9382, 0.2018], ["Ga", 0.8068, 0.9341, 0.6458], ["Ga", 0.3804, 0.9918, 0.9404], ["Nb", 0.7158, 0.2923, 0.1613], ["O", 0.0052, 0.6516, 0.5034], ["O", 0.8145, 0.2563, 0.3097], ["O", 0.234, 0.2235, 0.4709], ["Nb", 0.8858, 0.0973, 0.4025], ["O", 0.678, 0.932, 0.2014], ["O", 0.4675, 0.0641, 0.0569], ["Nb", 0.9379, 0.2764, 0.932], ["O", 0.4348, 0.2955, 0.0525], ["O", 0.6903, 0.0725, 0.4382], ["O", 0.5207, 0.8346, 0.0715], ["Ga", 0.4497, 0.2029, 0.6883], ["O", 0.562, 0.6105, 0.5212], ["O", 0.2625, 0.4804, 0.9126], ["O", 0.2762, 0.8862, 0.5785], ["O", 0.8719, 0.1289, 0.9732], ["O", 0.8695, 0.8615, 0.0598], ["O", 0.0296, 0.1523, 0.3855], ["Nb", 0.875, 0.9635, 0.9405], ["Nb", 0.2714, 0.0416, 0.5286], ["O", 0.7755, 0.5945, 0.4425], ["Nb", 0.6077, 0.9602, 0.3521], ["O", 0.2724, 0.1004, 0.8799], ["O", 0.0498, 0.9652, 0.9282], ["O", 0.106, 0.3255, 0.2407], ["O", 0.7454, 0.821, 0.3734], ["Ga", 0.5355, 0.311, 0.9337], ["O", 0.3299, 0.2258, 0.2595], ["O", 0.3034, 0.4513, 0.4041], ["O", 0.3729, 0.672, 0.7849], ["O", 0.2318, 0.0152, 0.3696], ["Nb", 0.5709, 0.4586, 0.5902], ["O", 0.144, 0.4446, 0.5995], ["O", 0.4369, 0.6321, 0.2688], ["O", 0.5453, 0.8412, 0.4426], ["Ga", 0.6056, 0.9807, 0.068], ["O", 0.9233, 0.4698, 0.3155], ["O", 0.3133, 0.2779, 0.69], ["Ga", 0.6878, 0.1725, 0.5732], ["O", 0.047, 0.5564, 0.1122], ["O", 0.6963, 0.9776, 0.9331], ["Nb", 0.4142, 0.7454, 0.1389], ["O", 0.7245, 0.7996, 0.6203], ["O", 0.3178, 0.6623, 0.0371], ["O", 0.7236, 0.6996, 0.158], ["O", 0.8762, 0.9895, 0.2834], ["O", 0.5686, 0.271, 0.6087], ["O", 0.339, 0.8385, 0.2528], ["Ga", 0.9122, 0.6267, 0.3777], ["O", 0.0417, 0.1837, 0.8347], ["O", 0.7104, 0.4653, 0.2084], ["O", 0.9221, 0.4324, 0.55], ["O", 0.0563, 0.3672, 0.001], ["O", 0.4964, 0.0529, 0.29], ["Nb", 0.8194, 0.3896, 0.4311], ["Nb", 0.2635, 0.753, 0.682], ["Nb", 0.6788, 0.5679, 0.0818], ["Nb", 0.1437, 0.054, 0.8105], ["O", 0.8759, 0.3281, 0.0969], ["O", 0.5328, 0.1827, 0.8274], ["Ga", 0.6004, 0.027, 0.8126], ["Nb", 0.3156, 0.6104, 0.377], ["O", 0.3161, 0.6726, 0.5309], ["Ga", 0.1546, 0.8398, 0.9703], ["O", 0.5719, 0.2973, 0.2538], ["Ga", 0.0746, 0.6967, 0.1944], ["O", 0.2919, 0.8988, 0.0325], ["O", 0.8761, 0.6028, 0.7125], ["O", 0.8201, 0.2374, 0.5272], ["Ga", 0.9923, 0.4135, 0.1727], ["O", 0.4154, 0.0834, 0.5777], ["O", 0.6612, 0.4901, 0.7181], ["Nb", 0.1711, 0.1915, 0.2974], ["O", 0.0411, 0.4899, 0.8051], ["O", 0.9388, 0.7331, 0.2661], ["O", 0.4157, 0.4478, 0.6004], ["O", 0.6593, 0.1485, 0.1122], ["O", 0.1827, 0.6483, 0.3032], ["O", 0.8759, 0.9073, 0.7858], ["Nb", 0.3978, 0.5666, 0.9093], ["O", 0.4787, 0.4373, 0.8503], ["O", 0.522, 0.5964, 0.03], ["O", 0.8927, 0.9991, 0.5347], ["Nb", 0.111, 0.5262, 0.9423], ["Nb", 0.6714, 0.7279, 0.4858], ["Ga", 0.817, 0.8361, 0.2173], ["O", 0.2097, 0.8763, 0.8005], ["O", 0.1164, 0.8363, 0.1373], ["O", 0.1619, 0.085, 0.1703], ["O", 0.8449, 0.3543, 0.8306], ["O", 0.694, 0.0514, 0.684], ["O", 0.7739, 0.5703, 0.9525], ["Nb", 0.2719, 0.3671, 0.5576]]}, "run_times": ["r²SCAN and HSE06 on the channel's crystal in our DFT code (4 atoms): 11 s on 16 vCPUs (Intel Xeon).", "melt and quench of the insulator on the channel with PET-MAD, 10 runs (289 atoms): 791 to 2,173 s each on 16 vCPUs (AMD EPYC, Intel Xeon).", "r²SCAN relaxation of the stack in our DFT code, 10 runs (379 atoms): 375 to 1,860 s each on 16 vCPUs (AMD EPYC, Intel Xeon).", "melt, quench and vibrations of the glass with PET-MAD, on its energy's gradient, 6 runs (105 atoms): 4,469 to 4,673 s each on 4 vCPUs (AMD EPYC).", "r²SCAN relaxation of the glass in our DFT code, 6 runs (105 atoms): 215 to 666 s each on 16 vCPUs (AMD EPYC, Intel Xeon).", "levels of the glass in our DFT code, once with HSE06 and twice with dielectric-dependent PBE0, 6 runs (105 atoms): 291 to 529 s each on 16 vCPUs (AMD EPYC, Intel Xeon)."]}